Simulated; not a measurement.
{"property": "XPS core-level shifts at a defect", "host": "β-Ga₂O₃", "formula": "Ga2O3", "space_group": "C2/m", "defect": "Al on a site of Ga next to F on a site of O", "symbol": "Al_Ga–F_O(+1)", "charge": 1, "series": ["Core-level shifts of Al in β-Ga₂O₃", "Core-level shifts of F in β-Ga₂O₃", "Core-level shifts of the host's atoms around a guest on a site of Ga next to F on a site of O in β-Ga₂O₃"], "method": "Every value is calculated by DFT, and not measured, in the plane-wave PAW program VASP 6.6.1. The cell has 170 sites, on a lattice from r²SCAN in our DFT code, with one mean-value k-point, a cutoff of 410 eV, a finer grid for the density than usual and the PAW files Al_GW, F, Ga_d_GW and O. The start is the lowest state of this charge in an earlier search of many sites, shapes and spins, in r²SCAN and HSE06. Its relaxation is in the meta-GGA r²SCAN, as a closed shell. That state's bonds, charges and core levels are used to choose at most three atoms, within 5.5 Å of the defect. On that structure, r²SCAN, the screened hybrid HSE06 and the GGA PBEsol give each one's binding energy as the difference of two total energies (ΔSCF), without and with a whole core hole. Its electron leaves the cell, the valence electrons relax, and the atoms and the other core electrons are held. The hole has no spin, and there is no spin–orbit coupling. Such an energy holds a constant of the PAW file, so only its shift is given, from a reference in the same supercell. Our own code aligns each cell with the perfect one by its far atoms' core levels, and takes out the potential of a charged defect's images, as Kumagai and Oba's point charges (Phys. Rev. B 89, 195205) in the crystal's calculated static permittivity. Bader charges are from critic2, with the smooth valence density summed in the whole density's basins, so they can differ from all-electron ones. The warm-ups start from neutral atoms' density, which in a charged cell draws a harmless warning from VASP's mixer (BRMIX).", "definitions": "A positive shift is to a higher binding energy. It's that between two peaks of one sample, with one Fermi level, in the limit of few defects. A defect that moves the Fermi level also moves all the peaks together, which isn't counted. A charged defect's own potential is counted, with no screening by free carriers or by a nearby defect of the other sign. The initial-state part is from the Kohn–Sham core level in the ground state, and the screening part is the rest, which is negative where the electrons screen the hole better than at the reference. The final state is the one that an SCF with a closed shell reached, and there are no satellites, widths or intensities. Few atoms lie beside a dilute defect, so a shift doesn't show that its peak could be seen. A small v is a vacancy.", "lab_check": "This method missed its lab check, whose mark was a mean miss of 25%. On 36 shifts of a host's atom with one or two known bonds changed, r²SCAN's mean miss was 0.63 eV, or 56% of the measured shifts' mean size (59% in HSE06 and 52% in PBEsol). Of the 34 that were measured at 0.3 eV or more, it gave 33 the right sign and 1 almost no shift, but it gave the smaller shift of Si–H in silicon the wrong sign. All are lines of O, C, Si, Ge or As, so no metal's line was checked, and none was measured at a lone defect in a bulk crystal. They are of the same bond at a surface, at an interface or in a film, where its strain, screening and charge differ. Our shift was too large in 13 of the 14 where our defect was charged (mostly O–H), and too small in 15 of the 22 where it was neutral. On 6 shifts between two forms of a guest, mostly in heavily doped or implanted samples, r²SCAN's mean miss was 2.55 eV (89%), with every sign right. Most of that miss is from two shifts in SiO₂ between forms of opposite charge, which it made about 2.5 times too large.", "known_error": "In our tests in r²SCAN, a cell about twice as large moved 35 shifts at 16 charged defects by a mean 0.02 eV (1.5% of their mean size) and at most 0.08, and 12 shifts at 6 neutral ones by a mean 0.04 eV (6%) and at most 0.15, at a deep defect in silicon. A cutoff of 600 eV with harder PAW files for the light elements moved 20 shifts by a mean 0.01 eV (0.7%). Like atoms' core levels in the perfect cells differ by up to 0.04 eV, and mostly by under 0.01, so a shift of under 0.1 eV means little. Searching 61 defects again, with three times the random moves, found a lower state at 7 of their 183 stable charges (4%).", "notes": ["In our tests on a few gas molecules, the frozen core of this PAW file for Al put two Al 2p shifts a mean 0.15 eV (12%) off all-electron ΔSCF's in PySCF."], "lines": [{"line": "Al 2p", "atom": "Al1", "which": "the defect's own Al", "neighbours_in_r²SCAN": "5 O at 1.85 to 1.98 Å and 1 F at 2.02 Å", "Bader_charge_in_r²SCAN_e": 2.53, "against": "the line of Al_Ga(0) in the same crystal", "shift_eV": {"r²SCAN": 0.78, "HSE06": 0.8, "PBEsol": 0.74}, "agreement_between_methods": "The three methods agree on the sign. They span 0.06 eV, or 8% of their mean size.", "parts_in_r²SCAN_eV": {"initial_state": 0.73, "screening": 0.05}, "alignment_and_images_included_in_r²SCAN_eV": 0.29, "reference_sites_in_r²SCAN": [{"neighbours": "6 O at 1.88 to 2.00 Å", "Bader_charge_e": 2.53}]}, {"line": "F 1s", "atom": "F2", "which": "the defect's own F", "neighbours_in_r²SCAN": "2 Ga at 1.95 to 2.25 Å and 1 Al at 2.02 Å", "Bader_charge_in_r²SCAN_e": -0.83, "against": "the line of F_O(+1) in the same crystal", "shift_eV": {"r²SCAN": 0.24, "HSE06": 0.22, "PBEsol": 0.25}, "agreement_between_methods": "The three methods agree on the sign. They span 0.03 eV, or 13% of their mean size.", "parts_in_r²SCAN_eV": {"initial_state": 0.09, "screening": 0.15}, "alignment_and_images_included_in_r²SCAN_eV": -0.01, "reference_sites_in_r²SCAN": [{"neighbours": "3 Ga at 1.93 to 2.18 Å", "Bader_charge_e": -0.79}]}, {"line": "Ga 2p", "atom": "Ga7", "which": "the Ga whose bonds the defect changes most, or one of several such, which is on or near a site of its own, 2.0 Å from the nearest part of the defect", "neighbours_in_r²SCAN": "3 O at 1.80 to 1.82 Å and 1 F at 1.95 Å", "Bader_charge_in_r²SCAN_e": 1.94, "against": "the line of Ga on the same kind of site in the perfect crystal", "shift_eV": {"r²SCAN": 1.04, "HSE06": 1.07, "PBEsol": 0.97}, "shift_from_the_mean_line_of_all_its_sites_eV": {"r²SCAN": 1.09, "HSE06": 1.11, "PBEsol": 1.04}, "agreement_between_methods": "The three methods agree on the sign. They span 0.10 eV, or 10% of their mean size.", "parts_in_r²SCAN_eV": {"initial_state": 0.96, "screening": 0.08}, "alignment_and_images_included_in_r²SCAN_eV": 0.27, "reference_sites_in_r²SCAN": [{"is_this_atom's": true, "share": 0.5, "neighbours": "4 O at 1.84 to 1.87 Å", "Bader_charge_e": 1.91, "shift_from_the_mean_eV": 0.04}, {"share": 0.5, "neighbours": "6 O at 1.94 to 2.08 Å", "Bader_charge_e": 2.0, "shift_from_the_mean_eV": -0.04}]}], "structure_in_r²SCAN": {"shape": "One Al lies on a 6-fold site of Ga, with 5 O at 1.85 to 1.98 Å and 1 F at 2.02 Å. One F lies on a 3-fold site of O, with 2 Ga at 1.95 to 2.25 Å and 1 Al at 2.02 Å. Those two atoms are 2.02 Å apart. The site of Ga that holds Al is of kind 2 of 2, which has 6 O at 1.94 to 2.07 Å in the perfect crystal. The site of O that holds F is of kind 3 of 3, which has 3 Ga at 1.84 to 1.94 Å in the perfect crystal.", "largest_force_eV_per_Å": 0.03, "triplet_above_the_closed_shell_at_this_structure_and_k_point_eV": 3.59, "nearest_and_most_shifted_atoms": {"columns": "atom, x, y and z (Å from the defect's middle), Bader charge (e), and initial-state shift (eV; Al 2p, F 1s, Ga 2p and O 1s) from its own site in the perfect crystal, or for one of the defect's own atoms from its reference", "rows": ["Al1 -0.175 -0.740 0.667 +2.53 +0.73", "F2 0.175 0.740 -0.666 -0.83 +0.09", "O3 -1.972 -0.642 0.233 -1.39 +0.30", "O4 0.174 -2.108 -0.550 -1.40 +0.19", "O5 -0.326 -2.119 1.964 -1.40 +0.29", "O6 1.664 -0.624 1.185 -1.40 +0.25", "Ga7 -0.319 0.854 -2.552 +1.94 +0.96", "O8 -0.337 0.826 1.870 -1.38 +0.54", "Ga9 -0.192 2.490 0.701 +1.99 +0.80", "O10 -1.268 -0.672 -2.652 -1.29 +0.48", "O11 -2.022 2.376 0.212 -1.29 +0.50", "O12 1.704 2.360 1.213 -1.30 +0.47", "O13 -1.254 2.394 -2.604 -1.28 +0.55", "Ga14 -0.141 -3.699 0.550 +2.00 +0.32", "Ga15 1.570 -2.179 2.658 +2.00 +0.35", "O16 2.587 -0.639 -1.836 -1.30 +0.27", "O17 1.090 0.865 -3.704 -1.30 +0.47"]}, "references": {"Al_Ga(0)": "One Al lies on a 6-fold site of Ga, with 6 O at 1.88 to 2.00 Å. The site of Ga that holds Al is of kind 2 of 2, which has 6 O at 1.94 to 2.07 Å in the perfect crystal.", "F_O(+1)": "One F lies on a 3-fold site of O, with 3 Ga at 1.93 to 2.18 Å. The site of O that holds F is of kind 3 of 3, which has 3 Ga at 1.84 to 1.94 Å in the perfect crystal."}, "primitive_cell_Å": ["0.0000 3.0398 0.0000", "-1.3888 0.0000 5.6410", "6.1283 -1.5199 0.0022"], "supercell_matrix": [[-2, -2, -1], [-4, 1, 0], [1, -1, -2]], "nearest_image_Å": 12.6}, "run_times": ["r²SCAN relaxation in VASP, with core levels and a triplet's single point, 3 runs (170 atoms): 1,664 to 2,228 s each on 16 vCPUs (AMD EPYC).", "r²SCAN relaxation of the perfect cell in VASP, with core levels (170 atoms): 1,010 s on 16 vCPUs (AMD EPYC).", "r²SCAN single point in VASP, and its Bader charges in critic2, 4 runs (170 atoms): 459 to 876 s each on 16 vCPUs (AMD EPYC, Intel Xeon).", "r²SCAN single points without a core hole and with each, in VASP, from a semilocal warm-up, 5 runs (170 atoms): 685 to 2,180 s each on 16 vCPUs (AMD EPYC).", "HSE06 single point without a core hole, in VASP, from a semilocal warm-up, 4 runs (170 atoms): 2,395 to 2,973 s each on 16 vCPUs (AMD EPYC, Intel Xeon).", "HSE06 single point with a core hole, in VASP, from a semilocal warm-up, 10 runs (170 atoms): 2,048 to 3,994 s each on 16 vCPUs (AMD EPYC, Intel Xeon).", "PBEsol single points without a core hole and with each, in VASP, from a semilocal warm-up, 5 runs (170 atoms): 481 to 938 s each on 16 vCPUs (AMD EPYC).", "PBEsol single point without a core hole, in VASP, from a semilocal warm-up (170 atoms): 371 s on 16 vCPUs (AMD EPYC)."]}